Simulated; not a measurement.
{"formula": "LuSeI", "space_group": "Pmmn", "property": "relaxed structure and formation energy", "method": {"name": "r²SCAN+rVV10", "program": "our DFT code", "known_error": "On layered crystals in our tests, it missed measured formation enthalpies by 0.08 eV per atom and volumes by 1.9% on average. Its competing phases and elements may have used any of our builds. Put on one zero, their energies agreed within 0.13 meV per atom in nine of ten, but about one magnetic run in fifty ended in another state."}, "notes": ["The values with spin–orbit coupling rest on a further run, with no atom moved. All the others leave it out. In our tests on six compounds, our DFT code and VASP differed by 0.01 eV per atom on average in the coupling's effect on the formation energy.", "The hull is built from a list of measured and predicted phases of these elements, in the same method. Most of those were relaxed by a learned potential and then loosely by DFT, which in a few left the potential's cell as it was.", "The formation energy is relative to hcp Lu (ferromagnetic in r²SCAN+rVV10, unlike the real metal; the moments lower that metal by about 25 meV per Lu atom), trigonal Se and solid I₂.", "Our list of phases has no other structure of this formula, so none was compared.", "The gap in r²SCAN+rVV10 is typically 20 to 30% too narrow, by our tests.", "With spin–orbit coupling a gap in r²SCAN+rVV10 is usually too narrow, so it needn't be nearer the real one than the gap without."], "structure": {"origin_choice": 2, "cell": {"a": 4.11, "b": 5.523, "c": 8.805}, "sites": [["Lu", "2a", 0.25, 0.25, 0.1227], ["Se", "2b", 0.25, 0.75, 0.0932], ["I", "2b", 0.25, 0.75, 0.6341]], "relaxed_in": "r²SCAN+rVV10", "before_relaxation": {"source": "a calculated one, made by putting other elements into a structure from the Materials Project or the Crystallography Open Database and relaxing it with the learned potential PET-OMat", "space_group": "Pmmn", "origin_choice": 2, "cell": {"a": 4.149, "b": 5.552, "c": 9.913}, "sites": [["Lu", "2a", 0.25, 0.25, 0.1125], ["Se", "2b", 0.25, 0.75, 0.0798], ["I", "2b", 0.25, 0.75, 0.6699]]}}, "values": {"formation_energy_eV_per_atom": -1.854, "energy_above_hull_meV_per_atom": 0, "cohesive_energy_eV_per_atom": 4.77, "band_gap_eV": 2.46, "gap_is_direct": true, "least_direct_gap_eV": 2.46, "density_g_per_cm3": 6.33, "volume_Å3_per_atom": 33.31, "magnetic_order": "none", "formation_energy_with_spin_orbit_eV_per_atom": -1.842, "band_gap_with_spin_orbit_eV": 2.24, "least_direct_gap_with_spin_orbit_eV": 2.24, "dimensions_of_bonding": 2, "is_polar": false, "nearest_neighbours_Å": {"Lu–Se": 2.77, "Lu–I": 2.97}, "neighbours": {"Lu": "4 Se (2 at 2.77 and 2 at 2.80 Å) and 2 I at 2.97 Å [LuSe₄I₂ octahedron, angles 86 to 94°]", "Se": "4 Lu (2 at 2.77 and 2 at 2.80 Å)", "I": "2 Lu at 2.97 Å (88° apart)"}, "lowest_mixture_of_other_formulas": [{"formula": "Lu2Se3", "space_group": "Fddd", "share_of_atoms": 0.556, "formation_energy_eV_per_atom": -2.095, "structure_is_from": "the Materials Project"}, {"formula": "LuI3", "space_group": "R-3", "share_of_atoms": 0.444, "formation_energy_eV_per_atom": -1.539, "structure_is_by_analogy": true}], "energy_above_that_mixture_meV_per_atom": -6}, "notes_on_the_results": {"notes": ["DFT reaches this structure both by itself and after a learned potential has taken the relaxation's first steps. No distortion of lower symmetry was looked for, except any that an order of spins or orbitals brings, so the crystal may be unstable against one.", "Through its 4 Se and 2 I, Lu shares edges with 6 Lu, and corners with 2 Lu (Lu–Se–Lu 169°).", "The strongest bonds, judged by their lengths, form layers, and the shortest contact between those is I–I at 4.17 Å.", "No moments survive from a start with parallel spins.", "The band gap is direct, at Γ."]}, "run_times": {"relaxation_and_ground_state": ["Our DFT code, r²SCAN+rVV10 single point, 3 runs (6 atoms): from 9 s (48 k-points, spin-polarised) to 21 s (40 k-points, spin-polarised) on 4 vCPUs, summing to 42 s.", "Our DFT code, r²SCAN+rVV10 relaxation, 3 runs (6 atoms): from 18 s (24 k-points, 6 steps) to 30 s (48 k-points, 8 steps) on 4 vCPUs (Intel Xeon), summing to 66 s.", "Our DFT code, r²SCAN+rVV10 relaxation (6 atoms, 180 k-points, 2 steps): 15 s on 16 vCPUs (AMD EPYC).", "Our DFT code, r²SCAN+rVV10 single point with band energies, 2 runs (6 atoms, 48 k-points): 4 s (bands at 4 k-points) and 10 s (bands at 80 k-points) on 4 vCPUs (AMD EPYC).", "Our DFT code, r²SCAN+rVV10+SOC single point with band energies (6 atoms, 36 k-points, bands at 12 k-points): 10 s on 4 vCPUs (AMD EPYC).", "Our DFT code, r²SCAN+rVV10+SOC single point with band energies (6 atoms, 36 k-points, with a search for the band edges over many further k-points): 8 s on 16 vCPUs (AMD EPYC).", "Together these used 15 vCPU-minutes."]}}